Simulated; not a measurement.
{"film": "amorphous SnO₂", "defect": "one added H", "series": "Added H atoms in amorphous SnO₂, from site to site", "method": "Plane-wave PAW DFT in our DFT code, at the one k-point (¼, ¼, ¼) and at the film's own fixed lattice. r²SCAN found the structures, with the middle of a smooth cutoff at 330 eV in the searches and then at 540 eV. HSE06, DD-PBE0 and HISS are single points at those structures, at 510 eV. DD-PBE0 has 1/ε∞ = 0.259 of exact exchange, by the film's calculated ε∞, and HISS is a double range-separated hybrid. An even number of electrons was relaxed without spin, and then tested for a lower magnetic state in r²SCAN, but in the hybrids only at saddles with a narrow gap. \"HSE06, relaxed\" is no single point, but has each structure converged again in HSE06. At each charge DFT relaxed starting structures about the site, and for a full shell that stayed there a learned potential proposed more. The lowest form at the site was taken, which needn't be the lowest in the cell. Where hops were searched, it then settled, step by step, into any lower minimum that it reaches with its electrons kept, either over less than 0.2 eV or, if that minimum is no hop away, by a way no higher than its lowest hop. Values are for the settled form unless they say otherwise. H was searched throughout one sphere, of radius 3.5 Å about an O, so its forms lie at different places. At +1 it's a hydroxyl. At −1 it was searched as H⁻ on metal, and separately as a hydroxyl beside two electrons that metals trap within 4.2 Å of the H, and a level takes the lower of those in each method unless it says otherwise. That second search mostly began by drawing two metals together as the O between them made way, or by making room for a lone pair on any Sn, Sb or Ge. It had no learned potential, hops or settling, so how fast its form arises is unknown, and charge 0 wasn't started from it. A hop moves an O or H by over 1.5 Å to another site, or changes what an H is bonded to. It keeps any trapped electrons at every minimum and saddle on its way, and in r²SCAN has a barrier back of at least 0.15 eV. Its barrier is r²SCAN's highest saddle over the start, with no zero-point energy or correction for images. Where it has several, those within 0.1 eV of that one were tested too, and some lower ones, as where its prefactor is large. Its rate adds the waiting time over any of them that lengthens the wait by a quarter or more in some method. An untested one may still be the slowest. A rate is along that one way, and counts no time in any minimum but the start. A hop's end may fall further. A single hop may be undone, so these aren't the activation energies of diffusion. Climbing-image nudged elastic bands (NEBs) ran towards the likeliest neighbouring minima. A saddle was sought at each hump, and any that converged was relaxed down both sides, until saddles, or NEBs with no hump, joined the two ends, or a few rounds had run. The lowest hops found are given, with each sort of end in turn. Rates are from harmonic transition-state theory with quantum modes and no thermal expansion, times Skodje and Truhlar's tunnelling factor for a parabolic barrier. A prefactor is one saddle's rate divided by exp(−barrier/kT), so it includes the zero-point energy, which the barrier leaves out. Every method's rate has r²SCAN's prefactor, in which any other mode within 15 cm⁻¹ of zero counts as 15. The modes are the whole cell's, at the lower cutoff. Structures and charges are r²SCAN's. A metal counts as bonded to O and to H within 2.6 and 2.35 Å for Sn. A bond to O is broken or made if it passes that by 0.15 Å on both sides. Coordinates are in Å from the O, the vacant site, the H or the middle of two H.", "film's_making": "The film is modelled by 6 cubic and periodic cells of 156 atoms, with no surface and no hydrogen of their own. They're fully oxidised (Sn at +4), so no cation dopes them, and they have no carriers. A learned potential cooled each from a melt, at 30 K/ps from 1,900 to 700 K, at no pressure. r²SCAN relaxed the cells to zero pressure, though a cube keeps a shear stress, mostly of 1 to 2 GPa, and aged them: it put a vacancy (neutral, and +2) or a proton at each O, or a hydride beside each metal atom, relaxed, undid that and relaxed again, and kept forms that were over 0.04 eV lower with no O–O or metal–metal bond. A wider search can still find lower ones. A sputtered or ALD film isn't made so, and its structure may differ.", "known_errors": "A random sample of defects was repeated, across some tens of amorphous oxides of In or Sn with various other cations. At the same structures, 55 r²SCAN barriers differed in VASP by 0.04 eV (root mean square; 5% of their mean). Against the RPA at the same structures, 227 barriers differed by 14% of their mean in r²SCAN, 8% in HSE06, 7% in DD-PBE0 and 18% in HISS (root mean squares). On average r²SCAN's were 7% lower, and HISS's 7% higher. The following tests are of the same methods in amorphous In–Ga–Zn oxides, and not in this film. At 34 sites r²SCAN's search was repeated with twice the effort and another seed. Of their 50 lowest barriers, 37 stayed within 0.05 eV. The rest moved by a median of 24%, and three several-fold, mostly as the defect began in another form. At the full cutoff and with opposite finite differences, 12 hops' r²SCAN prefactors moved by 0.08 of a decade (root mean square; 20%), but the harmonic approximation itself wasn't tested. Converged again in cells eight times as large, in r²SCAN at the lower cutoff, 61 barriers moved by 0.10 eV (root mean square; 12% of their mean), and most where the defect rearranges the film widely. Nine more had saddles whose filled level lay over r²SCAN's conduction edge or within 0.3 eV of it, and at least four of those ionised. Even with their electrons kept at the defect, the nine fell by 25% on average (17% in HSE06 at those structures), and two by over 75%. ", "lab_check": "Nothing that this method gives for defects in this film has been checked against measurements. Against six measured amorphous oxides with Sn or Mg, HSE06's gaps were on average 31% too narrow, and HISS's and DD-PBE0's 12 and 15% off (root mean squares). What follows is of the same method in oxides of In, Ga and Zn alone. We found no measurement of single hops in a film, or of H⁻'s, so only H⁺'s long-range diffusion was tested. For H⁺ in crystalline In₂O₃, HSE06's diffusivity at 450 °C was 6 times the measured one, within our bar of 30 times, but its activation energy was 44% (0.21 eV) too high, which misses our bar of 25%. In amorphous InGaZnO₄, HSE06's diffusivity (a geometric mean of eight cells) was off from four measured ones by a factor of 12 (from the logarithms' root mean square), within the bar of 30, being about 12 times too low at 100 °C and 19 times too high at 400. Its activation energy was 54% (0.44 eV) over the slope through those four, which misses the bar of 25%, and the other methods' were 46 to 68% over. The search was widened after the first comparison, in which HSE06 had a factor of 14 and 61%. The four are from one study, by way of a later paper's figure, of films rich in H whose ratio we took to be 1:1:1, and don't lie on one line: deuterium's slope up to 200 °C is 0.89 eV, and H's from 300 °C is 1.29. In crystalline ZnO, where we set no bar as measured slopes disagree, HSE06's diffusivity at 300 °C was about 85 times two measured ones, which traps may lower. Models of films' anneals and transistors' drift that were built on like calculations have missed their tests against measurements.", "cell": {"atoms": "Sn52 O104", "side_Å": 12.71, "film's_density_g/cm³": 6.41}, "site": "cell 3, site 57, an O that was chosen at random, apart from its cell's others", "charges": [{"charge": "+1", "start": {"hydrogen_is": "a hydroxyl", "hydrogen": [{"nearest_O_Å": 0.997, "next_O_Å": 1.66, "between_those_O_Å": 2.61, "nearest_O's_metals": "Sn at 2.08 Å (6 O), Sn at 2.18 Å (6 O)", "Bader_charge_e": 0.64}]}, "search": "15 relaxations at neighbouring places, 35 NEBs and 37 saddles", "hops": [{"hop": "the proton moves to another O", "saddles_on_the_way": 3, "at_the_highest": "H turns on its O", "H_moves_Å": [3.48], "film's_change": {"furthest_move": "O by 0.27 Å"}, "saddle": {"its_unstable_mode_moves_most": "H", "hydrogen": [{"nearest_O_Å": 0.964, "next_O_Å": 2.22, "between_those_O_Å": 2.99, "nearest_O's_metals": "Sn at 2.04 Å (6 O), Sn at 2.12 Å (5 O)", "Bader_charge_e": 0.57}], "atoms_within_3.5_Å_of_the_moving_H_xyz": "H 0.00 0.00 0.00; O 0.79 0.56 -0.02; O -1.34 -0.92 -1.51; Sn -0.06 2.50 0.14; Sn 2.45 -0.61 -0.10; Sn -0.16 -2.39 -0.86; O -0.16 -0.81 2.42; O 1.39 -1.40 -1.84; O 1.39 -2.28 0.48; O -1.42 2.05 -1.16; O -2.59 0.02 0.98; Sn -2.65 0.52 -1.04; O -0.01 2.27 2.04; O -1.57 -2.96 0.55; Sn -1.88 -1.74 2.25", "imaginary_wavenumber_cm⁻¹": 580}, "end": {"hydrogen_is": "a hydroxyl", "hydrogen": [{"nearest_O_Å": 0.974, "next_O_Å": 2.08, "between_those_O_Å": 2.57, "nearest_O's_metals": "Sn at 2.05 Å (6 O), Sn at 2.13 Å (5 O)", "Bader_charge_e": 0.63}]}, "end_over_the_start_eV": {"r²SCAN": 0.31, "HSE06": 0.3, "DD-PBE0": 0.3, "HISS": 0.32, "HSE06, relaxed": 0.3}, "barrier_eV": {"r²SCAN": 0.76, "HSE06": 0.73, "DD-PBE0": 0.73, "HISS": 0.73, "HSE06, relaxed": 0.74}, "barrier's_range_across_methods": {"eV": 0.02, "percent_of_their_mean": 3}, "zero-point_change_eV": 0.0, "rates": {"100 °C": {"prefactor_THz": 5.5, "log10_of_the_rate_per_second": {"r²SCAN": 2.5, "HSE06": 2.9, "DD-PBE0": 2.9, "HISS": 2.8, "HSE06, relaxed": 2.7}, "range_in_decades": 0.3, "H's_rate_over_D's": 1.3}, "250 °C": {"prefactor_THz": 5.9, "log10_of_the_rate_per_second": {"r²SCAN": 5.5, "HSE06": 5.7, "DD-PBE0": 5.7, "HISS": 5.7, "HSE06, relaxed": 5.6}, "range_in_decades": 0.2, "H's_rate_over_D's": 1.3}, "400 °C": {"prefactor_THz": 6.3, "log10_of_the_rate_per_second": {"r²SCAN": 7.1, "HSE06": 7.3, "DD-PBE0": 7.3, "HISS": 7.3, "HSE06, relaxed": 7.3}, "range_in_decades": 0.2, "H's_rate_over_D's": 1.3}}}, {"hop": "the proton moves to another O", "saddles_on_the_way": 1, "H_moves_Å": [2.54], "film's_change": {"furthest_move": "O by 0.32 Å"}, "saddle": {"its_unstable_mode_moves_most": "H", "hydrogen": [{"nearest_O_Å": 0.984, "next_O_Å": 1.87, "between_those_O_Å": 2.54, "nearest_O's_metals": "Sn at 2.01 Å (5 O), Sn at 2.21 Å (6 O), Sn at 2.59 Å (7 O)", "Bader_charge_e": 0.65}], "atoms_within_3.5_Å_of_the_moving_H_xyz": "H 0.00 0.00 0.00; O 0.87 0.45 -0.11; O -0.98 -0.68 -1.43; O 0.73 -0.92 2.25; O 1.20 -2.30 -0.45; Sn 1.25 2.25 0.70; Sn -0.05 1.20 -2.41; Sn 2.48 -0.77 -0.99; O -2.72 0.60 0.64; Sn 0.33 -2.63 1.46; O 1.45 -0.12 -2.65; O -1.23 -2.87 0.23; O -0.39 2.53 1.85; O 0.88 2.81 -1.23; Sn -0.40 -2.77 -1.62; O -1.79 1.94 -2.01", "imaginary_wavenumber_cm⁻¹": 95}, "end": {"hydrogen_is": "a hydroxyl", "hydrogen": [{"nearest_O_Å": 1.022, "next_O_Å": 1.53, "between_those_O_Å": 2.5, "nearest_O's_metals": "Sn at 2.02 Å (5 O), Sn at 2.29 Å (6 O), Sn at 2.35 Å (6 O)", "Bader_charge_e": 0.65}]}, "end_over_the_start_eV": {"r²SCAN": 0.76, "HSE06": 0.79, "DD-PBE0": 0.8, "HISS": 0.87, "HSE06, relaxed": 0.8}, "barrier_eV": {"r²SCAN": 1.0, "HSE06": 1.1, "DD-PBE0": 1.11, "HISS": 1.22, "HSE06, relaxed": 1.11}, "barrier's_range_across_methods": {"eV": 0.22, "percent_of_their_mean": 20}, "zero-point_change_eV": -0.05, "rates": {"100 °C": {"prefactor_THz": 49.0, "log10_of_the_rate_per_second": {"r²SCAN": 0.1, "HSE06": -1.2, "DD-PBE0": -1.3, "HISS": -2.8, "HSE06, relaxed": -1.3}, "range_in_decades": 3.0, "H's_rate_over_D's": 1.0}, "250 °C": {"prefactor_THz": 42.0, "log10_of_the_rate_per_second": {"r²SCAN": 4.0, "HSE06": 3.0, "DD-PBE0": 3.0, "HISS": 1.8, "HSE06, relaxed": 2.9}, "range_in_decades": 2.1, "H's_rate_over_D's": 1.0}, "400 °C": {"prefactor_THz": 39.0, "log10_of_the_rate_per_second": {"r²SCAN": 6.1, "HSE06": 5.4, "DD-PBE0": 5.3, "HISS": 4.4, "HSE06, relaxed": 5.3}, "range_in_decades": 1.6, "H's_rate_over_D's": 1.0}}}, {"hop": "the proton moves to another O", "saddles_on_the_way": 3, "H_moves_Å": [3.81], "film's_change": {"furthest_move": "O by 0.83 Å", "move_over_0.5_Å": "3 O", "bonds_broken": "1 Sn–O", "bonds_made": "2 Sn–O"}, "saddle": {"its_unstable_mode_moves_most": "H", "hydrogen": [{"nearest_O_Å": 0.981, "next_O_Å": 1.9, "between_those_O_Å": 2.59, "nearest_O's_metals": "Sn at 2.01 Å (6 O), Sn at 2.21 Å (5 O)", "Bader_charge_e": 0.59}], "atoms_within_3.5_Å_of_the_moving_H_xyz": "H 0.00 0.00 0.00; O -0.55 -0.50 -0.64; O 1.88 0.23 -0.12; O -1.50 1.11 1.21; Sn 0.92 -1.83 -0.94; Sn -1.70 1.38 -0.68; O 0.07 2.12 -1.28; Sn 2.33 -0.47 1.76; O 0.67 -0.07 2.89; Sn -1.43 -0.26 2.62; O 1.92 -2.19 0.89; O -1.69 -1.98 1.70; Sn 2.17 1.88 -1.43; O -0.15 -3.45 -0.31", "imaginary_wavenumber_cm⁻¹": 243}, "end": {"hydrogen_is": "a hydroxyl", "hydrogen": [{"nearest_O_Å": 1.011, "next_O_Å": 1.54, "between_those_O_Å": 2.52, "nearest_O's_metals": "Sn at 2.10 Å (5 O), Sn at 2.17 Å (6 O)", "Bader_charge_e": 0.62}]}, "end_over_the_start_eV": {"r²SCAN": 0.56, "HSE06": 0.42, "DD-PBE0": 0.41, "HISS": 0.29, "HSE06, relaxed": 0.43}, "barrier_eV": {"r²SCAN": 1.03, "HSE06": 1.0, "DD-PBE0": 1.0, "HISS": 1.02, "HSE06, relaxed": 1.0}, "barrier's_range_across_methods": {"eV": 0.03, "percent_of_their_mean": 3}, "zero-point_change_eV": 0.01, "rates": {"100 °C": {"prefactor_THz": 2.2, "log10_of_the_rate_per_second": {"r²SCAN": -1.5, "HSE06": -1.1, "DD-PBE0": -1.1, "HISS": -1.4, "HSE06, relaxed": -1.2}, "range_in_decades": 0.4, "H's_rate_over_D's": 1.1}, "250 °C": {"prefactor_THz": 2.6, "log10_of_the_rate_per_second": {"r²SCAN": 2.5, "HSE06": 2.8, "DD-PBE0": 2.8, "HISS": 2.6, "HSE06, relaxed": 2.8}, "range_in_decades": 0.3, "H's_rate_over_D's": 1.1}, "400 °C": {"prefactor_THz": 2.9, "log10_of_the_rate_per_second": {"r²SCAN": 4.8, "HSE06": 5.0, "DD-PBE0": 5.0, "HISS": 4.9, "HSE06, relaxed": 5.0}, "range_in_decades": 0.2, "H's_rate_over_D's": 1.1}}}, {"hop": "the proton moves to another O", "saddles_on_the_way": 2, "H_moves_Å": [3.16], "film's_change": {"furthest_move": "Sn by 0.48 Å", "bonds_broken": "1 Sn–O", "bonds_made": "1 Sn–O"}, "saddle": {"its_unstable_mode_moves_most": "H", "hydrogen": [{"nearest_O_Å": 1.2, "next_O_Å": 1.26, "between_those_O_Å": 2.44, "nearest_O's_metals": "Sn at 1.98 Å (5 O), Sn at 2.11 Å (6 O)", "Bader_charge_e": 0.62}], "atoms_within_3.5_Å_of_the_moving_H_xyz": "H 0.00 0.00 0.00; O 0.81 -0.60 0.65; O -1.04 0.46 -0.54; Sn -0.42 -2.12 0.95; O -0.52 1.17 2.15; O 1.17 2.21 0.43; Sn 1.57 0.95 1.87; O 2.27 0.50 -1.51; Sn -1.58 2.26 0.91; Sn -1.08 0.73 -2.61; O -2.40 -1.80 0.68; O -0.04 -2.95 -0.89; O 0.08 -0.86 -2.99; Sn 1.59 2.38 -1.46; Sn -3.16 -0.33 -0.67; Sn 1.37 -2.20 -2.28; O -3.22 1.02 0.77; O -0.86 -1.60 2.97", "imaginary_wavenumber_cm⁻¹": 867}, "end": {"hydrogen_is": "a hydroxyl", "hydrogen": [{"nearest_O_Å": 0.995, "next_O_Å": 1.77, "between_those_O_Å": 2.73, "nearest_O's_metals": "Sn at 2.10 Å (6 O), Sn at 2.34 Å (6 O), Sn at 2.43 Å (6 O)", "Bader_charge_e": 0.62}]}, "end_over_the_start_eV": {"r²SCAN": 1.07, "HSE06": 1.05, "DD-PBE0": 1.05, "HISS": 1.06, "HSE06, relaxed": 1.07}, "barrier_eV": {"r²SCAN": 1.26, "HSE06": 1.27, "DD-PBE0": 1.28, "HISS": 1.35, "HSE06, relaxed": 1.28}, "barrier's_range_across_methods": {"eV": 0.09, "percent_of_their_mean": 7}, "zero-point_change_eV": -0.11, "rates": {"100 °C": {"prefactor_THz": 270.0, "log10_of_the_rate_per_second": {"r²SCAN": -2.5, "HSE06": -2.7, "DD-PBE0": -2.8, "HISS": -3.8, "HSE06, relaxed": -2.8}, "range_in_decades": 1.3, "H's_rate_over_D's": 3.8}, "250 °C": {"prefactor_THz": 94.0, "log10_of_the_rate_per_second": {"r²SCAN": 1.9, "HSE06": 1.8, "DD-PBE0": 1.7, "HISS": 1.0, "HSE06, relaxed": 1.7}, "range_in_decades": 0.9, "H's_rate_over_D's": 2.6}, "400 °C": {"prefactor_THz": 55.0, "log10_of_the_rate_per_second": {"r²SCAN": 4.3, "HSE06": 4.2, "DD-PBE0": 4.2, "HISS": 3.6, "HSE06, relaxed": 4.2}, "range_in_decades": 0.7, "H's_rate_over_D's": 2.2}}}]}, {"charge": "−1", "start": {"hydrogen_is": "H on metal", "hydrogen": [{"nearest_O_Å": 2.108, "its_metals": "Sn at 1.70 Å (5 O)", "Bader_charge_e": -0.3}]}, "search": "22 relaxations at neighbouring places, 12 NEBs and 24 saddles", "ionising": "It can give electrons to the conduction band, as it becomes a hydroxyl. In r²SCAN the lowest such way found has its top 0.28 eV over the start. That is only an upper bound, and has no rate, since the band lies well over its true edge at this k-point.", "hops": "None with a converged saddle and its electrons trapped all the way was found within about 2.5 eV, which doesn't show that there is none."}], "note_on_the_runs": "A run of rough relaxations has up to four, with the time of all and the steps of the longest.", "run_times": ["rough r²SCAN relaxations of a search, in our DFT code, 10 runs (157 atoms): 181 to 2,496 s each on 4 vCPUs (AMD EPYC, Intel Xeon).", "rough r²SCAN bands, with their saddles and descents, in our DFT code, 47 runs (157 atoms): 246 to 6,122 s each on 4 vCPUs (AMD EPYC, AMD EPYC 9755, Intel Xeon).", "r²SCAN saddle search and single point, in our DFT code, 6 runs (157 atoms): 312 to 658 s each on 8 vCPUs (AMD EPYC, AMD EPYC 9755, Intel Xeon).", "single points in HSE06, DD-PBE0, HISS, with the search for lower states, in our DFT code, 8 runs (157 atoms): 36 to 64 s each on one H100.", "HSE06 saddle search and single point, in our DFT code, 4 runs (157 atoms): 28 to 35 s each on one H100.", "r²SCAN relaxation and single point, in our DFT code, 4 runs (157 atoms): 202 to 293 s each on 8 vCPUs (AMD EPYC 9755, Intel Xeon).", "HSE06 relaxation and single point, in our DFT code, 4 runs (157 atoms): 21 to 30 s each on one H100.", "the whole cell's rough r²SCAN force constants, by finite differences, in our DFT code, 5 runs (157 atoms): 140 to 169 s each on one H100."]}